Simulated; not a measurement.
{"formula": "YIr2", "space_group": "Fd-3m", "property": "relaxed structure and ground state", "method": {"name": "vdW-DF-cx", "program": "VASP 6.6.1", "in_general": "The crystal is relaxed with density functional theory in VASP, a plane-wave PAW code, using vdW-DF-cx, a nonlocal van der Waals functional, with spin. DFT starts from a learned potential's guess (PET-MAD or PET-OMat) where that lies near the starting structure, and from the starting structure too where the guess goes far. A few collinear magnetic orders are tried wherever a moment survives, and the relaxation keeps the starting symmetry unless such an order lowers it. All this is at 0 K, for perfectly ordered crystals, without zero-point energy, spin–orbit coupling or a Hubbard U. VASP gives the energies, forces and stresses, and our own optimiser moves the atoms and the cell, with the stress corrected for the finite cutoff."}, "values": {"volume_Å3_per_atom": 17.61, "density_g_per_cm3": 14.88, "formation_energy_eV_per_atom": -0.806, "band_gap_eV": 0.0, "magnetic_order": "none"}, "structure": {"origin_choice": 2, "cell": {"a": 7.505}, "sites": [["Y", "8a", 0.125, 0.125, 0.125], ["Ir", "16d", 0.5, 0.5, 0.5]], "relaxed_in": "vdW-DF-cx", "starting_structure": "a measured one from the Crystallography Open Database", "before_relaxation": {"space_group": "Fd-3m", "origin_choice": 2, "cell": {"a": 7.5}, "sites": [["Y", "8a", 0.125, 0.125, 0.125], ["Ir", "16d", 0.5, 0.5, 0.5]]}}, "measured": ["Measured at an unlisted temperature: a = 7.500 Å (Compton and Matthias, Acta Crystallographica 12, 651, 1959; COD 2310885). The relaxed volume is 0.2% larger."], "notes_on_the_results": {"notes": ["Relaxed YIr₂: space group Fd-3m, 6 atoms in the primitive cell, 17.61 Å³ per atom, 14.88 g/cm³", "Neighbours: Y has 12 Ir at 3.11 Å and 4 Y at 3.25 Å. Ir has 6 Ir at 2.65 Å and 6 Y at 3.11 Å [icosahedron].", "Formation energy: −0.806 eV per atom, from hcp Y (space group P6_3/mmc) and fcc Ir (space group Fm-3m).", "Magnetism: no moments. No lower state came from starting with parallel or opposed spins.", "Band gap (vdW-DF-cx): none, so it is a metal. The density of states at the Fermi level, averaged over about 0.1 eV, is 0.52 per eV per atom."]}, "run_times": {"this_calculation": ["VASP, vdW-DF-cx single point, 9 runs (6 atoms): from 26 s (6×6×6 k-mesh, light settings) to 88 s (6×6×6 k-mesh, spin-polarised, light settings) on 16 vCPUs, summing to 8.4 min.", "The learned potential PET-OMat, finite-difference Hessian to precondition DFT's relaxation (6 atoms): 13 s on 4 vCPUs (AMD EPYC).", "VASP, vdW-DF-cx relaxation (6 atoms, 6×6×6 k-mesh, 3 steps): 2.6 min on 16 vCPUs (AMD EPYC).", "VASP, vdW-DF-cx single point with band energies (6 atoms, 432 k-points, bands at 45 k-points): 65 s on 16 vCPUs (Intel Xeon).", "Together these used 3.2 vCPU-hours."]}}